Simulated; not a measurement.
{"formula": "Ag3(AsF6)Cl2", "space_group": "C2/m", "property": "refractive index and optical absorption", "method": {"name": "r²SCAN by independent particles, moved to HSE06's gap, without excitons, local fields, phonons or spin–orbit coupling", "program": "dft", "known_error": "In our tests on 54 crystals with direct gaps over 1.2 eV, it missed the refractive index measured below the gap by 3% on average, while Abbe numbers were about a quarter too high, and absorption near the edge was often only half the measured."}, "notes": ["The onsets share the error of HSE06's gap. In our tests on 80 compounds of Cu or Ag, HSE06 missed the measured gap by 0.35 eV on average, and was usually too narrow.", "The remaining notes are on the crystal's structure and ground state.", "r²SCAN puts Cu's and Ag's filled d levels too high, so such a compound's gap is typically 1 to 2 eV too narrow, and can close."], "structure": {"cell": {"a": 13.465, "b": 6.637, "c": 4.651, "beta": 94.53}, "sites": [["Ag", "2a", 0, 0, 0], ["Ag", "4f", 0.25, 0.25, 0.5], ["As", "2d", 0, 0.5, 0.5], ["Cl", "4i", 0.1842, 0, 0.1413], ["F", "4i", 0.4058, 0, 0.7345], ["F", "8j", 0.0636, 0.3129, 0.7041]], "relaxed_in": "r²SCAN", "starting_structure": "a calculated one from the Alexandria database"}, "values": {"refractive_index_at_long_wavelengths": 1.7, "electronic_permittivity": 2.9, "refractive_index_at_589_nm": 1.73, "refractive_index_at_589_nm_by_polarisation": {"at 41° from a": 1.69, "along b": 1.73, "at 46° from c": 1.77}, "birefringence_at_long_wavelengths": 0.077, "birefringence_at_589_nm": 0.083, "abbe_number": 36, "onset_of_direct_absorption_at_1_per_μm_eV": 4.33, "onset_above_band_gap_eV": 1.04, "onset_of_direct_absorption_at_10_per_μm_eV": 5.19, "direct_absorption_at_589_nm_per_μm": 0, "efficiency_of_an_ideal_solar_cell_0.5_μm_thick_by_direct_absorption_percent": 0.2}, "ground_state": {"method": "r²SCAN", "program": "dft", "energy_above_hull_meV_per_atom": 1, "magnetic_order": "none"}, "notes_on_the_results": {"notes": ["Every transition is moved up by 1.09 eV, which makes the least direct gap 3.32 eV, as in HSE06. The band gap in HSE06 is 3.29 eV, and without phonons nothing is absorbed between the two.", "The transition across r²SCAN's least direct gap, at Γ, is forbidden or nearly so: its Kane energy 2|p|²/m is under 0.01 eV. The first transition at that point whose mean Kane energy is 1 eV or more lies 2.34 eV higher.", "Direct absorption that is under 1 per μm, but can still matter in a thick piece, begins at the least direct gap of 3.32 eV.", "Some polarisation reaches 1 per μm at 4.12 eV, and at 4.55 eV all of them do, a spread of 0.43 eV. The first polarisation lies at 6° from a and the last along c, 81° apart.", "Up to 10 eV, the mean ε₂, smoothed by 0.1 eV, has a peak of 3.4 at 9.1 eV."]}, "run_times": {"this_property": ["HSE06 single point with band energies (12 atoms, 48 k-points, bands at 3 k-points): 14 s on 16 vCPUs (AMD EPYC).", "r²SCAN single point with independent-particle optics (12 atoms, 90 k-points, 106 bands, k·p interpolation between the k-points): 47 s on 4 vCPUs (AMD EPYC).", "r²SCAN single point with independent-particle optics (12 atoms, 90 k-points, 1 k-point for the optics, 19 empty bands): 17 s on 4 vCPUs (AMD EPYC).", "Together these used 8.0 vCPU-minutes."]}}